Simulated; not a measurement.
{"formula": "Bi2NiRuO6", "space_group": "P2_1/c", "property": "effective masses", "method": {"name": "r²SCAN+U without spin–orbit coupling or phonons, as the bare bands' conductivity masses, averaged over each edge's carriers at 300 K", "program": "The DFT code and BoltzTraP2 26.3.1"}, "notes": ["A carrier's mass is the harmonic mean over directions.", "The distance to the next band is the least at one k-point, among the states within 0.1 eV of the edge.", "Spin–orbit coupling on its heavy atoms can change the masses markedly.", "The moments are held in their order, which a real crystal may have lost at 300 K. Another order, even of nearly the same energy, can halve or double a heavy mass.", "Values are capped at 50 mₑ. A heavier mass is only rough, and the interpolation's noise can make it far too light.", "These masses can depend strongly on the U, and with the same U two codes differed by a quarter in one of our tests. Real carriers in such a crystal may hop as small polarons, which are left out.", "The remaining notes are on the crystal's structure and ground state.", "The magnetic orders were compared without spin–orbit coupling, which is strong on Ru, and can change which is lowest.", "r²SCAN+U can choose the wrong magnetic order, or give one to a crystal that really has none."], "caution": "Some of these results are doubtful; see the notes after them.", "values": {"electron_mass_mₑ": 9.5, "electron_masses_by_direction_mₑ": {"along b": 5.1, "along a": 9.5, "normal to the ab plane": "over 50"}, "electron_density_of_states_mass_mₑ": 8.7, "effective_density_of_conduction_states_at_300_K_per_cm3": 6.4e+20, "distance_to_the_next_conduction_band_of_its_spin_eV": 0.01, "hole_mass_mₑ": 20, "hole_masses_by_direction_mₑ": {"at 5° from a": 10, "along b": 26, "at 5° from the normal to the ab plane": "over 50"}, "hole_density_of_states_mass_mₑ": 18, "effective_density_of_valence_states_at_300_K_per_cm3": 2e+21, "distance_to_the_next_valence_band_of_its_spin_eV": 0.0}, "structure": {"cell": {"a": 5.454, "b": 5.725, "c": 9.469, "beta": 123.71}, "sites": [["Bi", "4e", 0.2327, 0.0653, 0.7313], ["Ni", "2a", 0, 0, 0], ["Ru", "2d", 0.5, 0, 0.5], ["O", "4e", 0.1529, 0.0342, 0.2532], ["O", "4e", 0.1988, 0.6797, 0.0233], ["O", "4e", 0.3634, 0.22, 0.0538]], "relaxed_in": "r²SCAN+U (U = 2.4 eV on Ni)", "starting_structure": "a calculated one from the Alexandria database"}, "ground_state": {"method": "r²SCAN+U", "program": "dft", "energy_above_hull_meV_per_atom": 37, "magnetic_order": "antiferromagnetic"}, "notes_on_the_results": {"notes": ["Electrons: 5.11 mₑ along b, 9.50 along a and 74 normal to the ab plane, with a harmonic mean of 9.54. Their density-of-states mass, with all bands and valleys, is 8.70 mₑ. At the edge's own wavevector, the next band of its spin lies 0.02 eV higher. Among the states within 0.1 eV of the edge, that vertical distance falls to about 0.01 eV.", "Holes: 10.3 mₑ at 5° from a, 25.8 along b and 84 at 5° from the normal to the ab plane, with a harmonic mean of 20.3. Their density-of-states mass, with all bands and valleys, is 18.4 mₑ. At the edge's own wavevector, the next band of its spin lies 0.07 eV lower. Among the states within 0.1 eV of the edge, that vertical distance falls to zero.", "The gap of these bands, 0.73 eV, is well under HSE06's, 1.97, but HSE06 can overstate the gaps of such compounds, so either may be the nearer.", "The magnetic cell is twice as large as the crystal's primitive cell. That folds the bands, so the next band can be the same one, brought from another wavevector.", "The remaining notes are on the crystal's structure and ground state.", "The ground state's band edges weren't searched for again with spin–orbit coupling, so its gap with that may be too wide.", "The crystal has moments on Ru, which has no U, and in our tests on such compounds the gap in r²SCAN+U was typically a third of HSE06's."], "on_the_method": {"known_error": "We have no test on magnets or on bands as narrow as its electrons' and holes', whose masses depend strongly on the functional and the U, and whose real carriers often hop as small polarons."}}, "run_times": {"this_property": ["r²SCAN+U single point with band energies, 6 runs (40 atoms, 80 k-points, spin-polarised): from 47 s (bands at 5 k-points) to 14 min (bands at 320 k-points) on 16 vCPUs, summing to 37 min.", "BoltzTraP2, band interpolation and Boltzmann transport (40 atoms, 16 bands, 249 irreducible k-points): 5 s on 4 vCPUs (Intel Xeon).", "Together these used 9.9 vCPU-hours."]}}